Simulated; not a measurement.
{"formula": "Li2SrZrO4", "space_group": "I-42m", "property": "effective masses", "method": {"name": "r²SCAN without spin–orbit coupling or phonons, as the bare bands' conductivity masses, averaged over each edge's carriers at 300 K", "program": "The DFT code and BoltzTraP2 26.3.1", "known_error": "We have no test on bands as narrow as its holes', whose masses depend strongly on the functional, and whose real carriers often hop as small polarons, while in our tests the electrons' masses of 12 semiconductors were 8% off HSE06's."}, "notes": ["A carrier's mass is the harmonic mean over directions.", "The distance to the next band is the least at one k-point, among the states within 0.1 eV of the edge.", "Coordinates of k are in the reciprocal axes of the conventional cell.", "The remaining notes are on the crystal's structure and ground state.", "The gap in r²SCAN is typically 20 to 30% too narrow, by our tests."], "structure": {"cell": {"a": 5.437, "c": 6.869}, "sites": [["Li", "4d", 0, 0.5, 0.25], ["Sr", "2a", 0, 0, 0], ["Zr", "2b", 0, 0, 0.5], ["O", "8i", 0.2104, 0.2104, 0.334]], "relaxed_in": "r²SCAN", "starting_structure": "a calculated one from the Alexandria database"}, "values": {"electron_mass_mₑ": 0.73, "electron_masses_by_direction_mₑ": {"in the ab plane": 0.75, "along c": 0.69}, "electron_density_of_states_mass_mₑ": 0.72, "effective_density_of_conduction_states_at_300_K_per_cm3": 1.5e+19, "conduction_bottom_at": "Γ", "distance_to_the_next_conduction_band_eV": 0.89, "hole_mass_mₑ": 4.4, "hole_masses_by_direction_mₑ": {"in the ab plane": 6.2, "along c": 2.7}, "hole_density_of_states_mass_mₑ": 8.4, "effective_density_of_valence_states_at_300_K_per_cm3": 6.1e+20, "valence_top_at": "near k = (0.13, 0.13, 1)", "distance_to_the_next_valence_band_eV": 0.05}, "ground_state": {"method": "r²SCAN", "program": "dft", "energy_above_hull_meV_per_atom": 76, "magnetic_order": "none"}, "run_times": {"this_property": ["r²SCAN single point with band energies, 3 runs (8 atoms, 5×5×5 k-mesh): from 8 s (bands at 59 k-points) to 15 s (bands at 246 k-points) on 4 vCPUs (Intel Xeon), summing to 33 s.", "r²SCAN single point with band energies, 2 runs (8 atoms, 5×5×5 k-mesh, bands at 320 k-points): 6 to 11 s each on 16 vCPUs (Intel Xeon).", "BoltzTraP2, band interpolation and Boltzmann transport (8 atoms, 5 bands, 364 irreducible k-points): 8 s on 4 vCPUs (AMD EPYC).", "Together these used 7.3 vCPU-minutes."]}}